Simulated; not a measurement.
{"formula": "MoN", "space_group": "Pm-3m", "property": "Bader charges", "method": {"name": "r²SCAN, with Bader's analysis of the density", "program": "our DFT code", "known_error": "In our tests on over 100 crystals, our DFT code's and VASP's mean charges of an element differed by 0.01 e in the median, and by about 0.3 e at most, in perchlorates, where our DFT code's match a calculation with all the electrons."}, "notes": ["A Bader charge is not an oxidation state: in a salt it's usually smaller, and in an alloy it also counts how the atoms share the space.", "Our own script averages the atoms' charges, and gives any maximum of the density on a bond between two like atoms of a non-metal or metalloid to those atoms.", "Electrons between the atoms, as in an electride, count as an atom's unless the density has a maximum there."], "caution": "The crystal's structure or ground state is in some doubt; see the notes after the results.", "structure": {"cell": {"a": 4.094}, "sites": [["Mo", "3c", 0, 0.5, 0.5], ["N", "3d", 0.5, 0, 0]], "relaxed_in": "r²SCAN", "starting_structure": "a calculated one from the Alexandria database"}, "values": {"mean_charges_e": {"Mo": 1.37, "N": -1.37}, "mean_basin_volumes_Å3": {"Mo": 12.2, "N": 10.7}}, "ground_state": {"method": "r²SCAN", "program": "our DFT code", "energy_above_hull_meV_per_atom": 102, "magnetic_order": "none"}, "notes_on_the_results": {"notes": ["The remaining notes are on the crystal's structure and ground state.", "Another structure of this formula, a measured one (COD 1532798) in space group P6_3mc, lies 69 meV per atom below the crystal."]}, "run_times": {"this_property": ["Our DFT code, r²SCAN single point with Bader charges (6 atoms, 1,372 k-points): 7 s on 4 vCPUs (AMD EPYC)."]}}